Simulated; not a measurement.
{"what": "The passage of one Li atom through monolayer 1T-PtS₂ with no defect.", "series": ["Metals through monolayer 1T-PtS₂ with no defect (the metal changes)", "Li through openings in monolayer 1T-PtS₂ (the opening changes)", "Li through sheets with no defect (the sheet changes)"], "method": "Plane-wave PAW DFT in our DFT code, with a smooth cutoff about 570 eV, Gaussian smearing of 0.01 eV, a dipole correction and a search for lower electronic states at each minimum and top. Structures, and every value that names no other method, are from r²SCAN+rVV10 on Γ alone, at its own lattice constant. The values of HSE06+rVV10, rev-vdW-DF2, RPBE are single points at those structures, and not their own minima or saddles. HSE06's rVV10 has our DFT code's own fitted damping. RPBE has no dispersion. Each value under energies includes the change that r²SCAN+rVV10 gave on a Γ-centred 3×3 k-mesh. The periodic cell is neutral, with one guest, and the sheet free-standing, with no substrate, metal film or field. Energies are static, with no zero-point or thermal terms, and with collinear spin and no spin–orbit coupling.", "search": "The learned potential PET-MAD-S 1.6 proposed the structures: it dropped the atom on up to ten spots of each face (or of one, where they're alike) and put it at 16 random places in the sheet, all within 2.4 Å of the cell's middle, and relaxed 12 ways through, of which 1 had its minima relaxed in DFT. The minima and tops given here were then relaxed in r²SCAN+rVV10, with every atom free and the cell fixed, the tops by a climbing elastic band. The atom was also dropped on any of the usual sites that those lacked in r²SCAN+rVV10 itself. The path is the lowest over all those hops, which may be joined through copies by symmetry. Hops that looked far lower than the highest weren't climbed. No path was tried on which the atom stays behind in place of one of the sheet's, so a lower route may exist. The landings and the path were chosen on the coarser k-mesh. In choosing the deepest minimum, one more within 0.15 eV of the lowest was also compared on the finer one.", "lab_check": "The barriers are unchecked, as we found no measured one for a metal's passage through a known opening. Against related measurements, mostly on supported sheets or bulk crystals, r²SCAN+rVV10 missed two of our marks. Taking a top under the free atom's energy plus 0.3 eV as passable, it gave 4 of 5 reported outcomes (3 of them inferred with DFT's help), but not the only one that was blocked, Au at bilayer silica. For K on graphene it gave a binding 46% (0.46 eV) stronger, and a height just over 7% lower, than those on graphite, against marks of 25% and 7%. It met our marks on 6 bond lengths in graphene's holes (1.2% off on average; 4 are EXAFS fits of N-doped carbon powders) and on adatoms' sites and magnetism (5 of 6 right, but not Co's site).", "known_errors": "The search can miss a lower path or minimum. A second one, with other random starts and twice the effort, moved 5 of 58 random cases' barriers by over 0.1 eV: one down by 0.4 eV (53%), and four up by 8 to 14%. Another learned potential led DFT to a barrier over 0.1 eV lower in 2 of 27 (by 4 to 5%), and to such a deeper minimum in 1 of 28 (by 7% of its binding). Cells about twice as large moved 10 barriers by 0.05 eV on average (1.5% of their mean, but 45% of the smallest), and their binding energies by up to 7%, though the cases that depend most on the k-mesh weren't among them. In 4 cases VASP, on the same structures, differed by up to 0.02 eV in the barrier (at most 8%) and up to 0.13 eV in the binding energy (29% of that one).", "definitions": "A minimum counts if the guest has pulled none of the sheet's atoms from its place, or else only where no other was found. A landing is the lowest such one that an atom dropped from that side relaxed into, which can lie within the sheet, or at which the proposed paths stopped at over 1.8 Å from the middle on that side, if the way from there has the same top. A barrier is the path's top over that landing, so it leaves out the energy to get away again afterwards. The binding energy is the free atom's and the empty sheet's, less that of the deepest minimum that counts, which needn't lie on the path. A height is over the sheet's middle plane, as that lies about the atom. The solid metal is bcc Li.", "empty_sheet": {"cell": "Pt16S32", "unstrained_lattice_constant_A": 3.524, "faces_are_alike": true, "widest_straight_channel_radius_to_the_nuclei_A": 1.16, "cell_moment_muB": {"r²SCAN+rVV10": 0.0, "HSE06+rVV10": 0.0, "rev-vdW-DF2": 0.0, "RPBE": 0.0}, "highest_filled_and_lowest_empty_level_from_the_upper_vacuum_eV": {"r²SCAN+rVV10": [-6.82, -4.58], "HSE06+rVV10": [-7.11, -4.36]}}, "free_atom_moment_muB": {"r²SCAN+rVV10": 1.0, "HSE06+rVV10": 1.0, "rev-vdW-DF2": 1.0, "RPBE": 1.0}, "energies": {"barrier_from_above_eV": {"r²SCAN+rVV10": 2.67, "HSE06+rVV10": 2.58, "rev-vdW-DF2": 2.54, "RPBE": 2.49}, "binding_energy_eV": {"r²SCAN+rVV10": 2.23, "HSE06+rVV10": 2.1, "rev-vdW-DF2": 2.11, "RPBE": 1.84}, "top_over_the_free_atom_eV": {"r²SCAN+rVV10": 0.44, "HSE06+rVV10": 0.48, "rev-vdW-DF2": 0.42, "RPBE": 0.65}, "deepest_minimum_over_the_solid_metal_eV": {"r²SCAN+rVV10": -0.61}, "top_over_the_solid_metal_eV": {"r²SCAN+rVV10": 2.06}}, "agreement": {"barrier_from_above": "The 4 functionals span 0.18 eV (7% of r²SCAN+rVV10's value), and agree on the sign.", "binding_energy": "The 4 functionals span 0.39 eV (17% of r²SCAN+rVV10's value), and agree on the sign.", "top_over_the_free_atom": "The 4 functionals span 0.23 eV (52% of r²SCAN+rVV10's value), and agree on the sign."}, "rates": {"about": "log₁₀ of the passages a second of an atom at the upper landing, by Arrhenius's law with an assumed, and not calculated, attempt frequency of 10¹³ per second. It leaves out getting away on the far side, and the atom's leaving by easier ways.", "at_100_C": {"r²SCAN+rVV10": -23.1, "HSE06+rVV10": -21.8, "rev-vdW-DF2": -21.3, "RPBE": -20.6, "spread_in_decades": 2.4}, "at_400_C": {"r²SCAN+rVV10": -7.0, "HSE06+rVV10": -6.3, "rev-vdW-DF2": -6.0, "RPBE": -5.6, "spread_in_decades": 1.3}}, "landing_from_above": {"height_A": 2.76, "nearest_neighbours_A": {"S": [2.47, 2.47, 2.47]}, "guest_hirshfeld_moment_muB": 0.03, "guest_bader_charge_e": 0.91, "largest_move_of_a_sheet_atom_A": 0.07, "cell_moment_muB": {"r²SCAN+rVV10": 1.0, "HSE06+rVV10": 1.0, "rev-vdW-DF2": 1.0, "RPBE": 1.0}, "about_the_moments": "On the finer k-mesh r²SCAN+rVV10 gives the cell 0.56 μB, so these moments, and the splitting of any levels, come partly from the coarser one.", "highest_filled_and_lowest_empty_level_from_the_upper_vacuum_eV": {"r²SCAN+rVV10": [-4.44, -4.11], "HSE06+rVV10": [-4.57, -3.9]}}, "top_of_the_path": {"height_A": 0.22, "nearest_neighbours_A": {"S": [2.03, 2.39, 2.39], "Pt": [2.1, 2.34, 2.34]}, "guest_hirshfeld_moment_muB": 0.03, "guest_bader_charge_e": 0.83, "sheet_bonds_opened": ["Pt–S from 2.39 to 3.96 Å"], "largest_move_of_a_sheet_atom_A": 1.16, "cell_moment_muB": {"r²SCAN+rVV10": 1.0, "HSE06+rVV10": 1.0, "rev-vdW-DF2": 1.0, "RPBE": 1.0}, "highest_filled_and_lowest_empty_level_from_the_upper_vacuum_eV": {"r²SCAN+rVV10": [-6.21, -5.49], "HSE06+rVV10": [-6.61, -5.32]}, "energy_of_bending_the_sheet_alone_eV": 3.0}, "path": {"about": "From above to below, in r²SCAN+rVV10, without the finer mesh. Energies count from the landing from above, and the images' include the smearing's entropy.", "steps": [{"minimum_eV": 0.0, "height_A": 2.76, "nearest_neighbours_A": {"S": [2.47, 2.47, 2.47]}}, {"hop": "not climbed, as it looked far lower than the highest"}, {"minimum_eV": 0.03, "height_A": 2.7, "nearest_neighbours_A": {"S": [2.42, 2.42, 2.56], "Pt": [2.73]}}, {"hop": "climbed", "top_eV": 2.76, "images_height_A": [2.7, 2.41, 1.96, 0.99, 0.22, -0.58, -1.27, -1.94, -2.76], "images_eV": [0.03, 0.2, 0.9, 2.31, 2.76, 2.26, 1.3, 0.52, 0.0], "images_cell_moment_muB": [1.0, 1.0, 1.0, 1.0, 1.0, 1.0, 1.0, 1.0, 1.0]}, {"minimum_eV": 0.0, "height_A": -2.76, "nearest_neighbours_A": {"S": [2.47, 2.47, 2.47]}}]}, "structures": {"about": "Cartesian positions in Å, from r²SCAN+rVV10, of the guest and of 24 of the sheet's atoms about its way.", "cell": [[14.094, 0.0, 0.0], [-7.047, 12.206, 0.0], [0.0, 0.0, 16.0]], "empty": ["Pt -0.88 1.53 0.00", "S 0.88 0.51 1.25", "S -0.88 -0.51 -1.25", "Pt -2.64 4.58 0.00", "S -0.88 3.56 1.25", "S -2.64 2.54 -1.25", "Pt 0.88 -1.53 0.00", "S 2.64 -2.54 1.25", "S 0.88 -3.56 -1.25", "Pt 2.64 1.53 0.00", "S 4.40 0.51 1.25", "S 2.64 -0.51 -1.25", "Pt 0.88 4.58 0.00", "S 2.64 3.56 1.25", "S 0.88 2.54 -1.25", "Pt 4.40 -1.53 0.00", "S 4.40 2.54 -1.25", "Pt -4.40 1.53 0.00", "S -2.64 0.51 1.25", "S -4.40 -0.51 -1.25", "Pt -0.88 -4.58 0.00", "Pt -2.64 -1.53 0.00", "S -0.88 -2.54 1.25", "S -2.64 -3.56 -1.25"], "landing_from_above": ["Li -0.88 -0.50 2.77", "Pt -0.88 1.53 0.00", "S 0.83 0.48 1.29", "S -0.88 -0.51 -1.26", "Pt -2.64 4.58 0.00", "S -0.88 3.56 1.25", "S -2.64 2.54 -1.25", "Pt 0.88 -1.53 0.00", "S 2.64 -2.54 1.25", "S 0.88 -3.55 -1.24", "Pt 2.66 1.53 0.00", "S 4.41 0.51 1.24", "S 2.64 -0.51 -1.25", "Pt 0.88 4.58 0.00", "S 2.65 3.56 1.24", "S 0.87 2.54 -1.25", "Pt 4.41 -1.52 0.00", "S 4.44 2.56 -1.27", "Pt -4.42 1.53 0.00", "S -2.60 0.48 1.29", "S -4.40 -0.51 -1.25", "Pt -0.88 -4.59 0.00", "Pt -2.65 -1.53 0.00", "S -0.88 -2.49 1.29", "S -2.64 -3.55 -1.24"], "top_of_the_path": ["Li 0.56 0.69 0.38", "Pt -1.19 1.70 -0.20", "S 1.69 0.04 1.94", "S -0.84 -0.48 -1.16", "Pt -2.72 4.62 -0.16", "S -1.01 3.60 1.16", "S -2.95 2.72 -1.56", "Pt 0.99 -1.60 0.21", "S 2.75 -2.67 1.33", "S 0.84 -3.50 -1.23", "Pt 2.76 1.47 0.21", "S 4.57 0.48 1.33", "S 2.69 -0.54 -1.08", "Pt 0.86 4.56 0.02", "S 2.64 3.58 1.33", "S 0.88 2.49 -1.16", "Pt 4.47 -1.56 0.07", "S 4.33 2.55 -1.23", "Pt -4.48 1.57 -0.16", "S -2.74 0.61 1.16", "S -4.40 -0.53 -1.30", "Pt -0.90 -4.56 0.01", "Pt -2.64 -1.50 0.02", "S -0.90 -2.55 1.33", "S -2.65 -3.54 -1.22"]}, "run_times": ["relaxation with r²SCAN+rVV10 in our DFT code (3 atoms): 8 s on 8 vCPUs (AMD EPYC).", "starting structures, relaxed by the learned potential PET-MAD-S 1.6 (48 atoms): 29 s on 4 vCPUs (AMD EPYC).", "r²SCAN+rVV10 relaxations in our DFT code, with searches for lower electronic states, 6 runs (48 to 49 atoms): 41 to 279 s each on 16 vCPUs (AMD EPYC, Intel Xeon).", "a search for resting places and paths, by the learned potential PET-MAD-S 1.6 (49 atoms): 565 s on 8 vCPUs (AMD EPYC).", "r²SCAN+rVV10 climbing elastic band in our DFT code, with a search for lower electronic states at its top (49 atoms): 994 s on 16 vCPUs (AMD EPYC).", "single points in our DFT code, with searches for lower electronic states, by r²SCAN+rVV10, rev-vdW-DF2, RPBE, 5 runs (1 to 49 atoms): 57 to 1,598 s each on 16 vCPUs (AMD EPYC, Intel Xeon, Intel Xeon Platinum 8259CL).", "HSE06+rVV10 single point in our DFT code, started from r²SCAN+rVV10's, with searches for lower electronic states, 2 runs (49 atoms): 22 s each on one H200.", "single points in our DFT code, with searches for lower electronic states, by r²SCAN+rVV10 (48 atoms): 239 s on 16 vCPUs (Intel Xeon).", "HSE06+rVV10 single point in our DFT code, started from r²SCAN+rVV10's, with searches for lower electronic states, 2 runs (1 to 48 atoms): 13 to 26 s each on one H100.", "r²SCAN+rVV10 relaxation of the solid metal in our DFT code (1 atoms): 12 s on 8 vCPUs (AMD EPYC)."]}